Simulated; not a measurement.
{"property": "core-level binding energies and their shifts (XPS)", "surface": "bare hexagonal La₂O₃(0001)", "species": "MoF6 (molybdenum hexafluoride), adsorbed whole. Its Mo is bonded to 1 O of the surface; 2 of its F are each bonded to 2 La of the surface; 1 of its F is bonded to 1 La of the surface. Within the slab 1 La–O bond opened.", "structure_from": "r²SCAN+rVV10 in our DFT code relaxed it, after a search with a learned potential. It's the lowest structure found in which the adsorbate stays whole, but the search also met a lower product of a reaction. In that functional it lies at -3.05 eV from the clean slab and the free adsorbate.", "series": ["Core levels after adsorption of compounds of Mo on bare hexagonal La₂O₃(0001), changing the ligands", "Core levels after adsorption of the compounds MF6 on bare hexagonal La₂O₃(0001), changing the central atom M", "Core levels after adsorption of MoF6 on bare oxides, changing the oxide"], "slab": "The slab was cut from the bulk crystal, with 2 layers of five planes, of which the lowest is held. Its back is bare and relaxed. Here its cell has 54 O, 36 La, Mo and 6 F in all, on 1.20 nm², which makes 0.83 of the added species per nm².", "definition": "A binding energy is the energy that takes one electron out of that atom's core shell, with the other electrons relaxed and the nuclei held, as in the main line of an X-ray photoelectron spectrum (XPS). It counts from the clean face's vacuum level, with the substrate's own lines held where they are on the clean face, as spectra are aligned in practice. A measured spectrum counts from the sample's Fermi level, and so lies several eV lower, so it's the distances between the lines here, the substrate's included, that compare with one. A shift is this line less the other, so that a positive one is a higher binding energy. Its initial-state part is the change in the depth of the shell's Kohn–Sham level without a hole, and its final-state part is the rest, which is negative where the hole is better screened. Satellites, multiplets and vibrations are left out.", "method": "Plane-wave PAW DFT in VASP 6.6.1, in r²SCAN, HSE06 and PBEsol, all on that one structure, with a cutoff of 450 eV, real-space projectors, Gaussian smearing of 0.05 eV, the Γ point, and the Coulomb kernel cut off across the vacuum. The PAW files are O, La, Mo_sv and F. Each energy is the difference of two self-consistent total energies, with and without the hole (ΔSCF). The hole is spherical and has no spin, and the rest of the core is frozen. The runs have no spin. The electron leaves the slab. Our own classical correction turns the thin slab, with a hole in every cell, into a thick solid with one hole. It treats the hole as a charge in a layered dielectric (after Komsa and Pasquarello, Phys. Rev. Lett. 110, 095505, 2013), whose permittivity is the slab's own answer to a field in r²SCAN. With a hole the bands' fillings are held, with few or no empty bands, so VASP's warnings of too few bands and of their order are expected. The energy is minimised until a step gains under 3 meV, or for at most 16 steps (twice, if those still gain over 30), in PBEsol from the ground state's orbitals, and then in each other functional from the last one's. That aims at the state which grows out of the ground state, though where the hole pulls an empty level down, electrons can drift into it. Charges are Bader's, from critic2, and count the hole's own. They're only a rough guide to a shift, since a hole makes its atom's basin swell, and the border between two atoms of one element moves easily. So a species' gain of Bader electrons overstates what the hole draws from the slab, most of all where its atom is bonded to the surface. A bond here is a distance within about 0.4 Å of the sum of two covalent radii.", "scale": "", "known_errors": "Our lab check was on OH, water and small molecules on oxides, half of them on TiO₂. r²SCAN missed 14 measured shifts between two lines of one element in one sample by 0.30 eV on average, or 11% of their mean size (HSE06 by 0.31 eV and PBEsol by 0.29 eV), and by 1.1 at most, and had the right sign in 14 of the 14 of 0.2 eV or more. It missed 4 distances between lines of unlike elements by 0.34 eV on average, or 0.16% (HSE06 by 0.26 eV and PBEsol by 0.53 eV), and by 0.5 at most. That met our own marks. It had no case like this one, with such a species on this sort of substrate, so these values' errors may be larger. A transition metal's own line in a compound is less sure: r²SCAN missed 6 measured shifts of Ti, Cr, Fe and Co between gases by 0.45 eV on average, or 18% (HSE06 by 0.30 eV). The scale of Mo is set in a metallic crystal, and carries over to other materials less well. On such scales r²SCAN's binding energies of gases were off from measurements by -0.1 to +0.1 eV for Sn, -1.2 to -0.3 eV for Ti, -1.1 to -0.3 eV for Cr, +0.3 to +0.4 eV for Fe and +0.2 to +0.9 eV for Co (at most 0.3%), and no other element was tested. A distance between such a line and another element's has that error too, and shifts between like compounds should be surer. On the molecules by which we chose the PAW files, r²SCAN's shifts differed on average from those of all-electron PySCF, whose whole core relaxes, by 0.17 eV for Mo (3%; 4 molecules; 0.04 eV in the final-state part alone), 0.03 eV for F (3%; 8 molecules; 0.01 eV in the final-state part alone) and 0.03 eV for O (2%; 8 molecules; 0.05 eV in the final-state part alone). In tests on a few insulators and semiconductors, a line moved by 0.03 eV on average and 0.16 at most with the holes twice as far apart, at the same coverage (21 holes, in PBEsol); by 0.03 eV on average and 0.10 at most with a thicker slab (9 holes, in PBEsol); by 0.01 eV on average and 0.08 at most with a finer k-mesh (15 holes, in PBEsol); by 0.03 eV on average and 0.13 at most with a cutoff of 600 eV and exact projectors (9 holes, in r²SCAN). Between our thin slabs of one compound, the distance of the substrate's own lines from each other varies by up to about 0.4 eV (0.7 in SrTiO₃). No shift of a surface species from a free molecule was checked against measurements, and such a one also has the error of the face's vacuum level. The lines are for this coverage, and include the field of the species in the other cells. In three PBEsol tests outside metals, a quarter of the coverage moved a line by 0.14 to 0.37 eV, or 14 to 27% of the species' change to the vacuum level. A line also depends on its structure: bonds 0.02 Å shorter moved one molecule's Hf 4f by 0.22 eV.", "doubts_on_the_structure": ["It counts as whole, but has 1 Mo–F bond stretched by over 18%, and so has gone part of the way to a reaction."], "not_calculated": "La's line, which charge transfer splits in two.", "substrate": {"about": "Its own lines are of a hole on one atom near the clean slab's middle, which is only 5 Å under its outermost atoms, moved by their initial-state shifts to the mean of that element's atoms there.", "doubt": "The energy of the hole in O was slow to settle, so such a line, and the shifts from it, are less sure.", "binding_energy_eV": {"O 1s": {"r²SCAN": 533.14, "HSE06": 533.09, "PBEsol": 533.43}}, "electronic_permittivity_in_the_slab's_middle_in_r²SCAN": 4.4, "change_of_the_vacuum_level_from_the_clean_face's_in_r²SCAN_eV": 1.29}, "lines": [{"line": "Mo 3d5/2", "atom": "Mo1", "which_is": "Mo in MoF6, bonded to 6 F, and to O of the surface", "atoms_like_it_with_itself": 1, "bond_lengths_ang": {"F": [1.84, 1.87, 1.87, 1.91, 2.16, 2.16], "surface O": [1.74]}, "height_over_the_clean_face's_outermost_heavy_atom_ang": 2.3, "doubt": "Its energy was slow to settle, as La₂O₃'s is without a hole too, and so is a little less sure. The functionals differ by over 1 eV, which is far more than usual.", "binding_energy_eV": {"r²SCAN": 238.33, "HSE06": 239.59, "PBEsol": 237.76}, "shifts": [{"from": "free MoF6's Mo bonded to 6 F", "eV": {"r²SCAN": -5.35, "HSE06": -5.24, "PBEsol": -5.15}, "initial-state_part_in_r²SCAN_eV": -2.76, "final-state_part_in_r²SCAN_eV": -2.59}], "in_r²SCAN": {"bader_charge_without_and_with_the_hole_e": [3.04, 2.71], "species'_gain_of_bader_electrons_with_the_hole": 0.75, "correction_for_the_hole's_images_already_included_eV": 2.93}}, {"line": "F 1s", "atom": "F2", "which_is": "F in MoF6, bonded to Mo, and to 2 La of the surface", "atoms_like_it_with_itself": 2, "bond_lengths_ang": {"Mo": [2.16], "surface La": [2.53, 2.55]}, "height_over_the_clean_face's_outermost_heavy_atom_ang": 0.9, "doubt": "Its energy was slow to settle, as La₂O₃'s is without a hole too, and so is a little less sure.", "binding_energy_eV": {"r²SCAN": 689.11, "HSE06": 689.11, "PBEsol": 689.07}, "shifts": [{"from": "free MoF6's F bonded to Mo", "eV": {"r²SCAN": -4.03, "HSE06": -4.1, "PBEsol": -4.02}, "initial-state_part_in_r²SCAN_eV": -2.92, "final-state_part_in_r²SCAN_eV": -1.11}], "in_r²SCAN": {"bader_charge_without_and_with_the_hole_e": [-0.75, -0.04], "species'_gain_of_bader_electrons_with_the_hole": 0.18, "range_of_the_like_atoms'_initial-state_shifts_from_this_one_eV": [0.0, 0.23], "correction_for_the_hole's_images_already_included_eV": 3.0}}, {"line": "F 1s", "atom": "F3", "which_is": "F in MoF6, bonded to Mo, and to La of the surface", "atoms_like_it_with_itself": 1, "bond_lengths_ang": {"Mo": [1.91], "surface La": [2.95]}, "height_over_the_clean_face's_outermost_heavy_atom_ang": 2.3, "doubt": "Its energy was slow to settle, as La₂O₃'s is without a hole too, and so is a little less sure.", "binding_energy_eV": {"r²SCAN": 689.22, "HSE06": 689.28, "PBEsol": 689.19}, "shifts": [{"from": "free MoF6's F bonded to Mo", "eV": {"r²SCAN": -3.93, "HSE06": -3.93, "PBEsol": -3.91}, "initial-state_part_in_r²SCAN_eV": -2.75, "final-state_part_in_r²SCAN_eV": -1.18}], "in_r²SCAN": {"bader_charge_without_and_with_the_hole_e": [-0.62, 0.03], "species'_gain_of_bader_electrons_with_the_hole": 0.24, "correction_for_the_hole's_images_already_included_eV": 3.19}}, {"line": "F 1s", "atom": "F4", "which_is": "F in MoF6, bonded to Mo", "atoms_like_it_with_itself": 3, "bond_lengths_ang": {"Mo": [1.84]}, "height_over_the_clean_face's_outermost_heavy_atom_ang": 3.9, "doubt": "Its energy was slow to settle, as La₂O₃'s is without a hole too, and so is a little less sure.", "binding_energy_eV": {"r²SCAN": 689.39, "HSE06": 689.54, "PBEsol": 689.43}, "shifts": [{"from": "free MoF6's F bonded to Mo", "eV": {"r²SCAN": -3.75, "HSE06": -3.67, "PBEsol": -3.66}, "initial-state_part_in_r²SCAN_eV": -2.46, "final-state_part_in_r²SCAN_eV": -1.29}], "in_r²SCAN": {"bader_charge_without_and_with_the_hole_e": [-0.55, 0.06], "species'_gain_of_bader_electrons_with_the_hole": 0.33, "range_of_the_like_atoms'_initial-state_shifts_from_this_one_eV": [-0.13, 0.0], "correction_for_the_hole's_images_already_included_eV": 3.34}}, {"line": "O 1s", "atom": "O5", "which_is": "surface O bonded to 2 La, and to Mo of the species", "atoms_like_it_with_itself": 1, "bond_lengths_ang": {"La": [2.62, 2.7], "species Mo": [1.74]}, "height_over_the_clean_face's_outermost_heavy_atom_ang": 1.0, "rerun": "So r²SCAN and HSE06 were run again from r²SCAN's own ground state, which stops sooner, with less of that transfer, and those are the values here. Where a transfer is real, the first value may be the better one. PBEsol's correction for the images takes the new dipole too. At first r²SCAN gave 535.93 eV.", "doubt": "Its energy was slow to settle, as La₂O₃'s is without a hole too, and so is a little less sure.", "binding_energy_eV": {"r²SCAN": 536.12, "HSE06": null, "PBEsol": 536.11}, "why_null": {"HSE06": "Its electrons went on drifting, and so no longer fit the correction for the hole's images, which is r²SCAN's."}, "shifts": [{"from": "the substrate's own line", "eV": {"r²SCAN": 2.98, "PBEsol": 2.68}, "initial-state_part_in_r²SCAN_eV": 2.51, "final-state_part_in_r²SCAN_eV": 0.47}], "in_r²SCAN": {"bader_charge_without_and_with_the_hole_e": [-0.95, -0.64], "correction_for_the_hole's_images_already_included_eV": 3.17}}], "agreement_of_the_functionals": {"shifts_whose_sign_they_agree_on": 5, "shifts_whose_sign_they_disagree_on": 0, "their_mean_span": "0.14 eV, or 3% of the shifts' mean size"}, "clean_face's_top_atoms'_binding_energies_in_r²SCAN_eV": ["O bonded to 3 La, 0.0 Å deep: 533.11", "O bonded to 6 La, 2.1 Å deep: 532.89"], "structure": {"about": "In Å, with z along the outward normal. The atoms with lines are numbered, and the rest of the species and the slab's nearest atoms follow.", "cell_ang": [[11.786, 0.0, 0.0], [-5.893, 10.207, 0.0], [0.0, 0.0, 25.0]], "atoms": ["Mo1 0.00 0.00 0.00", "F2 -1.58 0.58 -1.36", "F3 1.29 -1.41 0.07", "F4 0.85 0.26 1.61", "O5 0.94 0.73 -1.27", "F -1.45 -0.99 0.64", "F -0.67 1.65 0.57", "F -0.40 -1.45 -1.54", "La 1.70 -1.32 -2.85", "La -2.49 -1.27 -2.85", "La -0.44 2.27 -2.88", "O 1.55 3.35 -2.38", "O -0.45 -2.28 -4.38", "O 3.59 -0.12 -2.30", "O -2.43 -3.54 -2.32", "O -2.22 0.92 -4.30", "O 1.58 -3.59 -2.42", "O -2.42 3.34 -2.35", "O -4.40 -0.10 -2.33", "O 1.41 0.90 -4.30", "La 3.50 2.15 -2.80", "La -0.45 -4.64 -2.82", "La -4.38 2.18 -2.81"]}, "run_times": ["the ground state of a slab in VASP, in PBEsol and then r²SCAN and then HSE06, with its answer to a field (97 atoms): 5,302 s on 16 vCPUs (AMD EPYC).", "a core hole of a slab in VASP, in PBEsol and then r²SCAN and then HSE06, 5 runs (97 atoms): 1,606 to 2,840 s each on 16 vCPUs (AMD EPYC, Intel Xeon).", "a core hole of a slab in VASP, in r²SCAN and then HSE06 (97 atoms): 3,815 s on 16 vCPUs (AMD EPYC)."]}